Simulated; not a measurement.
{"formula": "CuMnO2", "space_group": "C2/m", "property": "relaxed structure and ground state", "method": {"name": "vdW-DF-cx", "program": "VASP 6.6.1", "in_general": "The crystal is relaxed with density functional theory in VASP, a plane-wave PAW code, using vdW-DF-cx, a nonlocal van der Waals functional, with spin. DFT starts from a learned potential's guess (PET-MAD or PET-OMat) where that lies near the starting structure, and from the starting structure too where the guess goes far. A few collinear magnetic orders are tried wherever a moment survives, and the relaxation keeps the starting symmetry unless such an order lowers it. All this is at 0 K, for perfectly ordered crystals, without zero-point energy, spin–orbit coupling or a Hubbard U. VASP gives the energies, forces and stresses, and our own optimiser moves the atoms and the cell, with the stress corrected for the finite cutoff.", "caveats": ["This functional's exchange is a GGA's, which makes a magnetic insulator's gap far too narrow, or closes it. In our test rev-vdW-DF2 gave NiCl₂ 1.0 eV, where HSE06 gave 4.2."]}, "notes": ["This functional's exchange is a GGA's, which makes a magnetic insulator's gap far too narrow, or closes it. In our test rev-vdW-DF2 gave NiCl₂ 1.0 eV, where HSE06 gave 4.2."], "structure": {"cell": {"a": 5.512, "b": 2.854, "c": 5.885, "beta": 103.29}, "sites": [["Cu", "2a", 0, 0, 0], ["Mn", "2d", 0, 0.5, 0.5], ["O", "4i", 0.0952, 0, 0.3196]], "relaxed_in": "vdW-DF-cx", "starting_structure": "a calculated one from the Materials Project", "before_relaxation": {"space_group": "C2/m", "cell": {"a": 5.575, "b": 2.893, "c": 5.875, "beta": 103.97}, "sites": [["Cu", "2a", 0, 0, 0], ["Mn", "2d", 0, 0.5, 0.5], ["O", "4i", 0.095, 0, 0.32]]}}, "values": {"volume_Å3_per_atom": 11.26, "density_g_per_cm3": 5.55, "formation_energy_eV_per_atom": -1.274, "band_gap_eV": 0.46, "least_direct_gap_eV": 0.68, "magnetic_order": "antiferromagnetic", "net_spin_moment_μB_per_formula_unit": 0.0, "largest_atomic_spin_moment_μB": 3.08}, "notes_on_the_results": {"notes": ["Relaxed CuMnO₂: space group C2/m, 4 atoms in the primitive cell, 11.26 Å³ per atom, 5.55 g/cm³", "Neighbours: Cu has 2 O at 1.83 Å (180° apart) and 2 Cu at 2.85 Å. Mn has 6 O (4 at 1.92 and 2 at 2.24 Å) [MnO₆ octahedron, uneven bonds, angles 84 to 96°]. O has 1 Cu at 1.83 Å and 3 Mn (2 at 1.92 and 1 at 2.24 Å). The shortest Mn–Mn distance is 2.85 Å and Cu–Mn 3.27 Å.", "Formation energy: −1.274 eV per atom, from fcc Cu (space group Fm-3m), antiferromagnetic fcc Mn (space group Fm-3m, not its usual form) and O₂ molecules.", "Magnetism: antiferromagnetic, with no net moment. Spins are opposed in all of the Mn–Mn pairs at 2.85 Å and in half at 3.10 Å. The spins form alternating (110) layers, 2.5 Å apart. The moments within atomic spheres, whose radii are about 0.4 of each atom's shortest bond and so grow with it, are Mn ±3.08, O ±0.04 μB.", "This is the lowest state found from 11 collinear starts. On the structure relaxed from parallel spins, rougher runs with fewer k-points give the states these energies in meV per Mn, by the share of Mn–Mn pairs that are opposed: this order (all at 2.88 Å, half at 3.12 Å, all at 5.54 Å and none at 5.87 Å), −88; all at 2.88 Å, half at 3.12 Å, all at 5.54 Å and all at 5.87 Å, −86; all at 2.88 Å, half at 3.12 Å, none at 5.54 Å and none at 5.87 Å, −83; none at 2.88 Å, all at 3.12 Å, none at 5.54 Å and none at 5.87 Å, −29; parallel, 0. With each relaxed and with the full k-points, this state lies 96 meV per Mn below parallel spins. The list leaves out further states, from −28 up. In the list, the state at 0 is a metal.", "This order strains the crystal by up to 0.6%, which is averaged out in the structure above.", "Band gap (vdW-DF-cx): 0.46 eV, indirect. The least direct gap is 0.68 eV. That is in the zone of the magnetic cell, which is twice as large as the crystal's primitive cell and folds its bands."]}, "run_times": {"this_calculation": ["VASP, vdW-DF-cx single point, 17 runs (spin-polarised): from 27 s (4 atoms, 108 k-points, light settings) to 1.8 min (8 atoms, 240 k-points) on 16 vCPUs, summing to 19 min.", "VASP, vdW-DF-cx single point, 3 runs (16 atoms, spin-polarised, light settings): from 1.7 min (100 k-points) to 2.7 min (80 k-points) on 32 vCPUs, summing to 6.7 min.", "The learned potential PET-OMat, finite-difference Hessian to precondition DFT's relaxation, 4 runs: from 7 s (4 atoms) to 9 s (8 atoms) on 4 vCPUs (AMD EPYC), summing to 34 s.", "VASP, vdW-DF-cx relaxation, 4 runs (spin-polarised): from 3.9 min (4 atoms, 400 k-points, 4 steps) to 10 min (4 atoms, 2,400 k-points, 3 steps) on 16 vCPUs, summing to 26 min.", "VASP, vdW-DF-cx single point with band energies (8 atoms, 240 k-points, bands at 813 k-points, spin-polarised): 9.2 min on 16 vCPUs (Intel Xeon).", "Together these used 18 vCPU-hours."]}}